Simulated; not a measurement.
{"material": "amorphous Zr₀.₆Ti₀.₄O₂ on 4H-SiC", "family": "amorphous insulators on GaN and silicon carbide", "design": {"channel": "4H-SiC", "host": "Zr", "guest": "Ti", "share": 0.4, "nitrogen": 0}, "what": "one periodic stack of amorphous Zr₀.₆Ti₀.₄O₂ and 4H-SiC(0001), with two interfaces", "formula": "Ti12Zr18C120H24O72Si120", "method": "Quenched from the melt with the learned potential PET-MAD, and partly relaxed in r²SCAN with the channel's inner planes held. The barriers use this stack's line-up, HSE06 edges for the channel, and dielectric-dependent PBE0 edges for the vibrating glass. The channel is two mirrored halves, whose backs are capped with hydrogen and face each other across a gap.", "check_against_measurements": {"summary": "Barriers for holes were compared with 18 photoemission values from three groups, mostly of simple oxides on GaN. A change of insulator within one group's values was 0.63 eV off, against 1.03 eV for predicting no change, but among the metal oxides alone it was hardly better than predicting no change. Barriers for electrons failed the same check (1.6 eV off, no better than no change), and oxynitrides, the interface's own dipole and the other properties are unchecked.", "properties": {"barrier for holes": {"bar": "missed, with an error in a change of 0.63 eV, where 0.5 was allowed and predicting no change gives 1.03", "least_change_taken_as_resolved": "0.65 eV"}}, "failed": {"barrier for electrons": "an error in a change of 1.63 eV, against a bar of 0.50 and 1.60 for predicting no change"}}, "known_limit": "Against 12 measured cases on GaN and SiC, ten of this method's conduction edges were within about 0.8 eV, as often high as low. MgO's was about 3 eV too low, and that of an oxide of Al and Ti 1.5 eV too high. So a change in the barrier for electrons between insulators was no better than predicting none.", "caveats": ["By our own rule, a cell is partly crystallised if its cations' strongest Bragg peak is over half a perfect crystal's. Glassy ones have 0.15 to 0.4 of it, and some lie between.", "The hybrid's gaps of these glasses can miss those of real films by about 2 eV either way. Silica's is 9.9 eV against a measured 8.9 (Afanas'ev and Stesmans, 2000), and MgO's barriers on GaN are 2.3 eV for holes and 0.1 for electrons, against a measured 1.2 and 2.8 (Supardan and colleagues, 2019)."], "quench_ps": 13.8, "partly_crystallised": false, "strongest_bragg_peak_of_the_cations": 0.381, "barriers_ev": {"electrons": -0.123, "holes": 1.979}, "r2scan_gap_at_one_k_point_ev": 1.726, "largest_force_left_ev_angstrom": 0.113, "structure_from_learned_potential": {"lattice_angstrom": [[9.228, 5.328, 0.0], [-9.228, 5.328, 0.0], [0.0, 0.0, 43.395]], "sites_fractional": [["Si", 0.0004, 0.5017, 0.6295], ["Si", 0.1661, 0.8323, 0.632], ["Si", 0.0007, 0.9977, 0.6309], ["Si", 0.1662, 0.3345, 0.631], ["Si", 0.3341, 0.6707, 0.632], ["Si", 0.3355, 0.1716, 0.6325], ["Si", 0.4987, 0.5026, 0.6329], ["Si", 0.6677, 0.8365, 0.6318], ["Si", 0.4986, 0.003, 0.6326], ["Si", 0.67, 0.336, 0.6315], ["Si", 0.8332, 0.6651, 0.6309], ["Si", 0.8333, 0.1672, 0.6304], ["C", 0.1679, 0.6685, 0.6166], ["C", 0.3323, 0.0022, 0.618], ["C", 0.1675, 0.1669, 0.6174], ["C", 0.3337, 0.5028, 0.6174], ["C", 0.5013, 0.8375, 0.6176], ["C", 0.5021, 0.337, 0.618], ["C", 0.6659, 0.6678, 0.6178], ["C", 0.8349, 0.0004, 0.6167], ["C", 0.6656, 0.1674, 0.6173], ["C", 0.8327, 0.4999, 0.6159], ["C", 0.0005, 0.8321, 0.6168], ["C", 0.9999, 0.3339, 0.6165], ["Si", 0.1671, 0.6673, 0.5734], ["Si", 0.333, 0.0004, 0.574], ["Si", 0.1669, 0.1664, 0.5737], ["Si", 0.3336, 0.5007, 0.5738], ["Si", 0.5003, 0.8343, 0.5739], ["Si", 0.5004, 0.3341, 0.574], ["Si", 0.6661, 0.6667, 0.5739], ["Si", 0.8334, 0.9997, 0.5734], ["Si", 0.666, 0.1665, 0.5736], ["Si", 0.8328, 0.4998, 0.5731], ["Si", 0.0002, 0.8331, 0.5735], ["Si", 0.0001, 0.3333, 0.5732], ["C", 0.1667, 0.5, 0.5591], ["C", 0.3333, 0.8333, 0.5591], ["C", 0.1667, 1.0, 0.5591], ["C", 0.3333, 0.3333, 0.5591], ["C", 0.5, 0.6667, 0.5591], ["C", 0.5, 0.1667, 0.5591], ["C", 0.6667, 0.5, 0.5591], ["C", 0.8333, 0.8333, 0.5591], ["C", 0.6667, 1.0, 0.5591], ["C", 0.8333, 0.3333, 0.5591], ["C", 0.0, 0.6667, 0.5591], ["C", 0.0, 0.1667, 0.5591], ["Si", 0.1667, 0.5, 0.5155], ["Si", 0.3333, 0.8333, 0.5155], ["Si", 0.1667, 1.0, 0.5155], ["Si", 0.3333, 0.3333, 0.5155], ["Si", 0.5, 0.6667, 0.5155], ["Si", 0.5, 0.1667, 0.5155], ["Si", 0.6667, 0.5, 0.5155], ["Si", 0.8333, 0.8333, 0.5155], ["Si", 0.6667, 1.0, 0.5155], ["Si", 0.8333, 0.3333, 0.5155], ["Si", 0.0, 0.6667, 0.5155], ["Si", 0.0, 0.1667, 0.5155], ["C", 0.1667, 0.6667, 0.5009], ["C", 0.3333, 0.0, 0.5009], ["C", 0.1667, 0.1667, 0.5009], ["C", 0.3333, 0.5, 0.5009], ["C", 0.5, 0.8333, 0.5009], ["C", 0.5, 0.3333, 0.5009], ["C", 0.6667, 0.6667, 0.5009], ["C", 0.8333, 0.0, 0.5009], ["C", 0.6667, 0.1667, 0.5009], ["C", 0.8333, 0.5, 0.5009], ["C", 0.0, 0.8333, 0.5009], ["C", 0.0, 0.3333, 0.5009], ["Si", 0.1667, 0.6667, 0.4574], ["Si", 0.3333, 0.0, 0.4574], ["Si", 0.1667, 0.1667, 0.4574], ["Si", 0.3333, 0.5, 0.4574], ["Si", 0.5, 0.8333, 0.4574], ["Si", 0.5, 0.3333, 0.4574], ["Si", 0.6667, 0.6667, 0.4574], ["Si", 0.8333, 0.0, 0.4574], ["Si", 0.6667, 0.1667, 0.4574], ["Si", 0.8333, 0.5, 0.4574], ["Si", 0.0, 0.8333, 0.4574], ["Si", 0.0, 0.3333, 0.4574], ["C", 1.0, 0.5, 0.4431], ["C", 0.1667, 0.8333, 0.4431], ["C", 0.0, 0.0, 0.4431], ["C", 0.1667, 0.3333, 0.4431], ["C", 0.3333, 0.6667, 0.4431], ["C", 0.3333, 0.1667, 0.4431], ["C", 0.5, 0.5, 0.4431], ["C", 0.6667, 0.8333, 0.4431], ["C", 0.5, 1.0, 0.4431], ["C", 0.6667, 0.3333, 0.4431], ["C", 0.8333, 0.6667, 0.4431], ["C", 0.8333, 0.1667, 0.4431], ["Si", 1.0, 0.5, 0.3994], ["Si", 0.1667, 0.8333, 0.3994], ["Si", 0.0, 0.0, 0.3994], ["Si", 0.1667, 0.3333, 0.3994], ["Si", 0.3333, 0.6667, 0.3994], ["Si", 0.3333, 0.1667, 0.3994], ["Si", 0.5, 0.5, 0.3994], ["Si", 0.6667, 0.8333, 0.3994], ["Si", 0.5, 1.0, 0.3994], ["Si", 0.6667, 0.3333, 0.3994], ["Si", 0.8333, 0.6667, 0.3994], ["Si", 0.8333, 0.1667, 0.3994], ["C", 0.1667, 0.6667, 0.3849], ["C", 0.3333, 0.0, 0.3849], ["C", 0.1667, 0.1667, 0.3849], ["C", 0.3333, 0.5, 0.3849], ["C", 0.5, 0.8333, 0.3849], ["C", 0.5, 0.3333, 0.3849], ["C", 0.6667, 0.6667, 0.3849], ["C", 0.8333, 0.0, 0.3849], ["C", 0.6667, 0.1667, 0.3849], ["C", 0.8333, 0.5, 0.3849], ["C", 0.0, 0.8333, 0.3849], ["C", 0.0, 0.3333, 0.3849], ["H", 0.1667, 0.6667, 0.3602], ["H", 0.3333, 0.0, 0.3602], ["H", 0.1667, 0.1667, 0.3602], ["H", 0.3333, 0.5, 0.3602], ["H", 0.5, 0.8333, 0.3602], ["H", 0.5, 0.3333, 0.3602], ["H", 0.6667, 0.6667, 0.3602], ["H", 0.8333, 0.0, 0.3602], ["H", 0.6667, 0.1667, 0.3602], ["H", 0.8333, 0.5, 0.3602], ["H", 0.0, 0.8333, 0.3602], ["H", 0.0, 0.3333, 0.3602], ["Si", 0.9973, 0.4992, 0.9992], ["Si", 0.163, 0.8324, 0.9985], ["Si", 0.0043, 0.0048, 0.999], ["Si", 0.1689, 0.3322, 0.9984], ["Si", 0.3312, 0.668, 0.0008], ["Si", 0.3337, 0.1676, 0.0017], ["Si", 0.4988, 0.503, 0.9983], ["Si", 0.6645, 0.8355, 0.9998], ["Si", 0.4993, 0.0021, 0.0016], ["Si", 0.6655, 0.3385, 0.9982], ["Si", 0.8335, 0.6707, 0.9975], ["Si", 0.833, 0.1694, 0.0004], ["C", 0.1635, 0.6667, 0.0138], ["C", 0.3312, 0.9985, 0.0143], ["C", 0.167, 0.1679, 0.0151], ["C", 0.3325, 0.5003, 0.0138], ["C", 0.4994, 0.8351, 0.0152], ["C", 0.5005, 0.3373, 0.0139], ["C", 0.666, 0.6688, 0.0131], ["C", 0.8339, 0.0018, 0.0133], ["C", 0.6668, 0.1715, 0.0143], ["C", 0.8323, 0.5033, 0.0134], ["C", 0.9986, 0.8354, 0.0137], ["C", 0.0017, 0.3338, 0.0136], ["Si", 0.1656, 0.6666, 0.0576], ["Si", 0.3324, 0.9991, 0.058], ["Si", 0.1664, 0.1668, 0.0581], ["Si", 0.3332, 0.4995, 0.0576], ["Si", 0.5001, 0.8335, 0.0583], ["Si", 0.5006, 0.3347, 0.0577], ["Si", 0.6666, 0.6669, 0.0573], ["Si", 0.8336, 0.0001, 0.0576], ["Si", 0.667, 0.1681, 0.0579], ["Si", 0.8331, 0.5009, 0.0573], ["Si", 0.9996, 0.8335, 0.0574], ["Si", 0.0006, 0.3335, 0.0576], ["C", 0.1667, 0.5, 0.0724], ["C", 0.3333, 0.8333, 0.0724], ["C", 0.1667, 1.0, 0.0724], ["C", 0.3333, 0.3333, 0.0724], ["C", 0.5, 0.6667, 0.0724], ["C", 0.5, 0.1667, 0.0724], ["C", 0.6667, 0.5, 0.0724], ["C", 0.8333, 0.8333, 0.0724], ["C", 0.6667, 1.0, 0.0724], ["C", 0.8333, 0.3333, 0.0724], ["C", 0.0, 0.6667, 0.0724], ["C", 0.0, 0.1667, 0.0724], ["Si", 0.1667, 0.5, 0.116], ["Si", 0.3333, 0.8333, 0.116], ["Si", 0.1667, 1.0, 0.116], ["Si", 0.3333, 0.3333, 0.116], ["Si", 0.5, 0.6667, 0.116], ["Si", 0.5, 0.1667, 0.116], ["Si", 0.6667, 0.5, 0.116], ["Si", 0.8333, 0.8333, 0.116], ["Si", 0.6667, 1.0, 0.116], ["Si", 0.8333, 0.3333, 0.116], ["Si", 0.0, 0.6667, 0.116], ["Si", 0.0, 0.1667, 0.116], ["C", 0.1667, 0.6667, 0.1306], ["C", 0.3333, 0.0, 0.1306], ["C", 0.1667, 0.1667, 0.1306], ["C", 0.3333, 0.5, 0.1306], ["C", 0.5, 0.8333, 0.1306], ["C", 0.5, 0.3333, 0.1306], ["C", 0.6667, 0.6667, 0.1306], ["C", 0.8333, 0.0, 0.1306], ["C", 0.6667, 0.1667, 0.1306], ["C", 0.8333, 0.5, 0.1306], ["C", 0.0, 0.8333, 0.1306], ["C", 0.0, 0.3333, 0.1306], ["Si", 0.1667, 0.6667, 0.1741], ["Si", 0.3333, 0.0, 0.1741], ["Si", 0.1667, 0.1667, 0.1741], ["Si", 0.3333, 0.5, 0.1741], ["Si", 0.5, 0.8333, 0.1741], ["Si", 0.5, 0.3333, 0.1741], ["Si", 0.6667, 0.6667, 0.1741], ["Si", 0.8333, 0.0, 0.1741], ["Si", 0.6667, 0.1667, 0.1741], ["Si", 0.8333, 0.5, 0.1741], ["Si", 0.0, 0.8333, 0.1741], ["Si", 0.0, 0.3333, 0.1741], ["C", 1.0, 0.5, 0.1884], ["C", 0.1667, 0.8333, 0.1884], ["C", 0.0, 0.0, 0.1884], ["C", 0.1667, 0.3333, 0.1884], ["C", 0.3333, 0.6667, 0.1884], ["C", 0.3333, 0.1667, 0.1884], ["C", 0.5, 0.5, 0.1884], ["C", 0.6667, 0.8333, 0.1884], ["C", 0.5, 1.0, 0.1884], ["C", 0.6667, 0.3333, 0.1884], ["C", 0.8333, 0.6667, 0.1884], ["C", 0.8333, 0.1667, 0.1884], ["Si", 1.0, 0.5, 0.2321], ["Si", 0.1667, 0.8333, 0.2321], ["Si", 0.0, 0.0, 0.2321], ["Si", 0.1667, 0.3333, 0.2321], ["Si", 0.3333, 0.6667, 0.2321], ["Si", 0.3333, 0.1667, 0.2321], ["Si", 0.5, 0.5, 0.2321], ["Si", 0.6667, 0.8333, 0.2321], ["Si", 0.5, 1.0, 0.2321], ["Si", 0.6667, 0.3333, 0.2321], ["Si", 0.8333, 0.6667, 0.2321], ["Si", 0.8333, 0.1667, 0.2321], ["C", 0.1667, 0.6667, 0.2466], ["C", 0.3333, 0.0, 0.2466], ["C", 0.1667, 0.1667, 0.2466], ["C", 0.3333, 0.5, 0.2466], ["C", 0.5, 0.8333, 0.2466], ["C", 0.5, 0.3333, 0.2466], ["C", 0.6667, 0.6667, 0.2466], ["C", 0.8333, 0.0, 0.2466], ["C", 0.6667, 0.1667, 0.2466], ["C", 0.8333, 0.5, 0.2466], ["C", 0.0, 0.8333, 0.2466], ["C", 0.0, 0.3333, 0.2466], ["H", 0.1667, 0.6667, 0.2713], ["H", 0.3333, 0.0, 0.2713], ["H", 0.1667, 0.1667, 0.2713], ["H", 0.3333, 0.5, 0.2713], ["H", 0.5, 0.8333, 0.2713], ["H", 0.5, 0.3333, 0.2713], ["H", 0.6667, 0.6667, 0.2713], ["H", 0.8333, 0.0, 0.2713], ["H", 0.6667, 0.1667, 0.2713], ["H", 0.8333, 0.5, 0.2713], ["H", 0.0, 0.8333, 0.2713], ["H", 0.0, 0.3333, 0.2713], ["Zr", 0.3556, 0.6341, 0.7653], ["O", 0.4645, 0.1216, 0.7889], ["Zr", 0.8775, 0.5392, 0.8686], ["O", 0.7965, 0.4384, 0.9101], ["O", 0.8889, 0.4591, 0.7744], ["O", 0.9346, 0.7217, 0.8953], ["Ti", 0.9753, 0.0729, 0.8658], ["O", 0.3373, 0.6711, 0.9638], ["O", 0.6791, 0.334, 0.67], ["O", 0.4063, 0.3115, 0.9106], ["Zr", 0.856, 0.0291, 0.6974], ["Zr", 0.6859, 0.9631, 0.8067], ["O", 0.3827, 0.4967, 0.7918], ["O", 0.8191, 0.1654, 0.9618], ["Ti", 0.4688, 0.4742, 0.8253], ["Ti", 0.8631, 0.4424, 0.6981], ["O", 0.8386, 0.6581, 0.6683], ["O", 0.3129, 0.5689, 0.8992], ["O", 0.1512, 0.8835, 0.7284], ["Zr", 0.3056, 0.1825, 0.8717], ["O", 0.5136, 0.8133, 0.7862], ["Zr", 0.2913, 0.0333, 0.7617], ["O", 0.1806, 0.0317, 0.9116], ["Ti", 0.0036, 0.1225, 0.7621], ["O", 0.9823, 0.4772, 0.9619], ["O", 0.4857, 0.0108, 0.6707], ["Ti", 0.0712, 0.6658, 0.7669], ["O", 0.109, 0.0362, 0.8457], ["O", 0.37, 0.2151, 0.7297], ["O", 0.4331, 0.0082, 0.7284], ["Zr", 0.1544, 0.4143, 0.8764], ["O", 0.1526, 0.5796, 0.7903], ["O", 0.1781, 0.3152, 0.9608], ["O", 0.8056, 0.0906, 0.7376], ["O", 0.6903, 0.1452, 0.9096], ["O", 0.6199, 0.4366, 0.7922], ["O", 0.8905, 0.7071, 0.7744], ["O", 0.333, 0.1673, 0.9641], ["O", 0.9796, 0.2324, 0.8431], ["O", 0.6533, 0.8471, 0.9615], ["Zr", 0.2744, 0.3136, 0.7042], ["O", 0.6733, 0.5104, 0.8737], ["O", 0.3391, 0.6897, 0.6692], ["O", 0.4916, 0.5065, 0.671], ["O", 0.3514, 0.1929, 0.6707], ["O", 0.8307, 0.1575, 0.6678], ["Zr", 0.46, 0.6658, 0.9306], ["O", 0.9889, 0.3551, 0.9068], ["O", 0.1541, 0.8435, 0.7894], ["O", 0.411, 0.0659, 0.8756], ["O", 0.0685, 0.1508, 0.7206], ["O", 0.6402, 0.5599, 0.7331], ["O", 0.9913, 0.5014, 0.6668], ["Ti", 0.7522, 0.5341, 0.7598], ["Zr", 0.7491, 0.7374, 0.87], ["O", 0.0106, 0.2858, 0.7749], ["O", 0.503, 0.5139, 0.9599], ["O", 0.8908, 0.7074, 0.8377], ["Ti", 0.5978, 0.2731, 0.8117], ["O", 0.6312, 0.6582, 0.9109], ["O", 0.5277, 0.8713, 0.9095], ["Ti", 0.8627, 0.3401, 0.9341], ["O", 0.3572, 0.4977, 0.7267], ["Ti", 0.65, 0.0059, 0.9413], ["Zr", 0.0119, 0.8485, 0.9325], ["O", 0.8158, 0.8339, 0.7156], ["O", 0.9949, 0.9823, 0.669], ["O", 0.5789, 0.6569, 0.8387], ["O", 0.7451, 0.1788, 0.7929], ["O", 0.3071, 0.3807, 0.8508], ["Zr", 0.9617, 0.3778, 0.8143], ["O", 0.6659, 0.3482, 0.9603], ["O", 0.782, 0.3705, 0.8348], ["O", 0.8627, 0.959, 0.7821], ["O", 0.612, 0.0054, 0.8452], ["O", 0.8361, 0.6818, 0.9596], ["O", 0.8264, 0.9213, 0.837], ["O", 0.0231, 0.0167, 0.9608], ["Zr", 0.6214, 0.4655, 0.9236], ["O", 0.5117, 0.008, 0.9635], ["O", 0.1478, 0.8269, 0.961], ["O", 0.9193, 0.6048, 0.7235], ["Ti", 0.2232, 0.1935, 0.9369], ["O", 0.1705, 0.3309, 0.6681], ["O", 0.484, 0.7719, 0.7241], ["Zr", 0.3292, 0.818, 0.703], ["Ti", 0.5474, 0.0214, 0.8822], ["O", 0.1287, 0.216, 0.8921], ["O", 0.2122, 0.6804, 0.7379], ["Zr", 0.5769, 0.6681, 0.705], ["O", 0.0561, 0.5143, 0.8517], ["O", 0.8708, 0.9381, 0.895], ["O", 0.9505, 0.366, 0.7194], ["O", 0.1635, 0.8267, 0.6702], ["O", 0.1399, 0.0842, 0.779], ["O", 0.6932, 0.3112, 0.7297], ["Ti", 0.8244, 0.2653, 0.7514], ["Zr", 0.9806, 0.8049, 0.7002], ["O", 0.4697, 0.284, 0.8375], ["Zr", 0.9795, 0.8777, 0.8085], ["Zr", 0.5068, 0.1835, 0.7017], ["O", 0.6739, 0.8431, 0.6698]]}, "structure_after_r2scan": {"lattice_angstrom": [[9.228, 5.328, 0.0], [-9.228, 5.328, 0.0], [0.0, 0.0, 43.395]], "sites_fractional": [["Si", 0.0004, 0.4996, 0.6298], ["Si", 0.1658, 0.8299, 0.6319], ["Si", 0.0014, 0.996, 0.6309], ["Si", 0.166, 0.3323, 0.6314], ["Si", 0.3333, 0.6678, 0.632], ["Si", 0.3356, 0.1694, 0.6323], ["Si", 0.4987, 0.5006, 0.6329], ["Si", 0.6676, 0.8345, 0.6319], ["Si", 0.4978, 0.9999, 0.6324], ["Si", 0.6698, 0.3336, 0.6317], ["Si", 0.8322, 0.6631, 0.631], ["Si", 0.833, 0.1652, 0.6309], ["C", 0.1675, 0.6662, 0.6167], ["C", 0.3319, 0.0001, 0.618], ["C", 0.1676, 0.1654, 0.6175], ["C", 0.3332, 0.5004, 0.6177], ["C", 0.501, 0.835, 0.6178], ["C", 0.5024, 0.3352, 0.6181], ["C", 0.6656, 0.6662, 0.6179], ["C", 0.835, 0.999, 0.6171], ["C", 0.6654, 0.1652, 0.6175], ["C", 0.8327, 0.4982, 0.6163], ["C", 0.0001, 0.8302, 0.6169], ["C", 0.9997, 0.332, 0.6168], ["Si", 0.1669, 0.6667, 0.5734], ["Si", 0.3328, 0.0, 0.574], ["Si", 0.1669, 0.1662, 0.5737], ["Si", 0.3334, 0.5003, 0.5739], ["Si", 0.5003, 0.8338, 0.5739], ["Si", 0.5006, 0.3339, 0.574], ["Si", 0.6661, 0.6664, 0.5739], ["Si", 0.8335, 0.9996, 0.5735], ["Si", 0.6661, 0.1662, 0.5737], ["Si", 0.8327, 0.4994, 0.5732], ["Si", 0.0002, 0.8327, 0.5735], ["Si", 0.0, 0.333, 0.5734], ["C", 0.1667, 0.5, 0.5591], ["C", 0.3333, 0.8333, 0.5591], ["C", 0.1667, 1.0, 0.5591], ["C", 0.3333, 0.3333, 0.5591], ["C", 0.5, 0.6667, 0.5591], ["C", 0.5, 0.1667, 0.5591], ["C", 0.6667, 0.5, 0.5591], ["C", 0.8333, 0.8333, 0.5591], ["C", 0.6667, 1.0, 0.5591], ["C", 0.8333, 0.3333, 0.5591], ["C", 0.0, 0.6667, 0.5591], ["C", 0.0, 0.1667, 0.5591], ["Si", 0.1667, 0.5, 0.5155], ["Si", 0.3333, 0.8333, 0.5155], ["Si", 0.1667, 1.0, 0.5155], ["Si", 0.3333, 0.3333, 0.5155], ["Si", 0.5, 0.6667, 0.5155], ["Si", 0.5, 0.1667, 0.5155], ["Si", 0.6667, 0.5, 0.5155], ["Si", 0.8333, 0.8333, 0.5155], ["Si", 0.6667, 1.0, 0.5155], ["Si", 0.8333, 0.3333, 0.5155], ["Si", 0.0, 0.6667, 0.5155], ["Si", 0.0, 0.1667, 0.5155], ["C", 0.1667, 0.6667, 0.5009], ["C", 0.3333, 0.0, 0.5009], ["C", 0.1667, 0.1667, 0.5009], ["C", 0.3333, 0.5, 0.5009], ["C", 0.5, 0.8333, 0.5009], ["C", 0.5, 0.3333, 0.5009], ["C", 0.6667, 0.6667, 0.5009], ["C", 0.8333, 0.0, 0.5009], ["C", 0.6667, 0.1667, 0.5009], ["C", 0.8333, 0.5, 0.5009], ["C", 0.0, 0.8333, 0.5009], ["C", 0.0, 0.3333, 0.5009], ["Si", 0.1667, 0.6667, 0.4574], ["Si", 0.3333, 0.0, 0.4574], ["Si", 0.1667, 0.1667, 0.4574], ["Si", 0.3333, 0.5, 0.4574], ["Si", 0.5, 0.8333, 0.4574], ["Si", 0.5, 0.3333, 0.4574], ["Si", 0.6667, 0.6667, 0.4574], ["Si", 0.8333, 0.0, 0.4574], ["Si", 0.6667, 0.1667, 0.4574], ["Si", 0.8333, 0.5, 0.4574], ["Si", 0.0, 0.8333, 0.4574], ["Si", 0.0, 0.3333, 0.4574], ["C", 1.0, 0.5, 0.4431], ["C", 0.1667, 0.8333, 0.4431], ["C", 0.0, 0.0, 0.4431], ["C", 0.1667, 0.3333, 0.4431], ["C", 0.3333, 0.6667, 0.4431], ["C", 0.3333, 0.1667, 0.4431], ["C", 0.5, 0.5, 0.4431], ["C", 0.6667, 0.8333, 0.4431], ["C", 0.5, 1.0, 0.4431], ["C", 0.6667, 0.3333, 0.4431], ["C", 0.8333, 0.6667, 0.4431], ["C", 0.8333, 0.1667, 0.4431], ["Si", 1.0, 0.5, 0.3994], ["Si", 0.1667, 0.8333, 0.3994], ["Si", 0.0, 0.0, 0.3994], ["Si", 0.1667, 0.3333, 0.3994], ["Si", 0.3333, 0.6667, 0.3994], ["Si", 0.3333, 0.1667, 0.3994], ["Si", 0.5, 0.5, 0.3994], ["Si", 0.6667, 0.8333, 0.3994], ["Si", 0.5, 1.0, 0.3994], ["Si", 0.6667, 0.3333, 0.3994], ["Si", 0.8333, 0.6667, 0.3994], ["Si", 0.8333, 0.1667, 0.3994], ["C", 0.1667, 0.6667, 0.3849], ["C", 0.3333, 0.0, 0.3849], ["C", 0.1667, 0.1667, 0.3849], ["C", 0.3333, 0.5, 0.3849], ["C", 0.5, 0.8333, 0.3849], ["C", 0.5, 0.3333, 0.3849], ["C", 0.6667, 0.6667, 0.3849], ["C", 0.8333, 0.0, 0.3849], ["C", 0.6667, 0.1667, 0.3849], ["C", 0.8333, 0.5, 0.3849], ["C", 0.0, 0.8333, 0.3849], ["C", 0.0, 0.3333, 0.3849], ["H", 0.1667, 0.6667, 0.3602], ["H", 0.3333, 0.0, 0.3602], ["H", 0.1667, 0.1667, 0.3602], ["H", 0.3333, 0.5, 0.3602], ["H", 0.5, 0.8333, 0.3602], ["H", 0.5, 0.3333, 0.3602], ["H", 0.6667, 0.6667, 0.3602], ["H", 0.8333, 0.0, 0.3602], ["H", 0.6667, 0.1667, 0.3602], ["H", 0.8333, 0.5, 0.3602], ["H", 0.0, 0.8333, 0.3602], ["H", 0.0, 0.3333, 0.3602], ["Si", 0.9968, 0.4976, 0.9996], ["Si", 0.1631, 0.8311, 0.9988], ["Si", 0.0046, 0.0033, 0.9995], ["Si", 0.1681, 0.3309, 0.999], ["Si", 0.3316, 0.6666, 0.0008], ["Si", 0.3336, 0.1671, 0.0017], ["Si", 0.4989, 0.5013, 0.9987], ["Si", 0.6643, 0.8339, 0.0003], ["Si", 0.4991, 0.0009, 0.0019], ["Si", 0.6655, 0.3369, 0.9987], ["Si", 0.8338, 0.67, 0.9982], ["Si", 0.8323, 0.1677, 0.0009], ["C", 0.164, 0.6654, 0.0138], ["C", 0.3313, 0.9981, 0.0142], ["C", 0.167, 0.1669, 0.0154], ["C", 0.3325, 0.4992, 0.0139], ["C", 0.4991, 0.834, 0.0153], ["C", 0.5003, 0.3359, 0.0141], ["C", 0.6658, 0.6676, 0.0134], ["C", 0.8342, 0.0005, 0.0134], ["C", 0.6666, 0.17, 0.0145], ["C", 0.8324, 0.5023, 0.0137], ["C", 0.9993, 0.8348, 0.0141], ["C", 0.001, 0.3325, 0.0138], ["Si", 0.1656, 0.6663, 0.0576], ["Si", 0.3324, 0.999, 0.058], ["Si", 0.1664, 0.1666, 0.0583], ["Si", 0.3331, 0.4992, 0.0576], ["Si", 0.4998, 0.8332, 0.0583], ["Si", 0.5004, 0.3344, 0.0577], ["Si", 0.6665, 0.6667, 0.0574], ["Si", 0.8337, 0.9998, 0.0577], ["Si", 0.6668, 0.1679, 0.058], ["Si", 0.8331, 0.5007, 0.0574], ["Si", 0.9997, 0.8334, 0.0576], ["Si", 0.0005, 0.3331, 0.0577], ["C", 0.1667, 0.5, 0.0724], ["C", 0.3333, 0.8333, 0.0724], ["C", 0.1667, 1.0, 0.0724], ["C", 0.3333, 0.3333, 0.0724], ["C", 0.5, 0.6667, 0.0724], ["C", 0.5, 0.1667, 0.0724], ["C", 0.6667, 0.5, 0.0724], ["C", 0.8333, 0.8333, 0.0724], ["C", 0.6667, 1.0, 0.0724], ["C", 0.8333, 0.3333, 0.0724], ["C", 0.0, 0.6667, 0.0724], ["C", 0.0, 0.1667, 0.0724], ["Si", 0.1667, 0.5, 0.116], ["Si", 0.3333, 0.8333, 0.116], ["Si", 0.1667, 1.0, 0.116], ["Si", 0.3333, 0.3333, 0.116], ["Si", 0.5, 0.6667, 0.116], ["Si", 0.5, 0.1667, 0.116], ["Si", 0.6667, 0.5, 0.116], ["Si", 0.8333, 0.8333, 0.116], ["Si", 0.6667, 1.0, 0.116], ["Si", 0.8333, 0.3333, 0.116], ["Si", 0.0, 0.6667, 0.116], ["Si", 0.0, 0.1667, 0.116], ["C", 0.1667, 0.6667, 0.1306], ["C", 0.3333, 0.0, 0.1306], ["C", 0.1667, 0.1667, 0.1306], ["C", 0.3333, 0.5, 0.1306], ["C", 0.5, 0.8333, 0.1306], ["C", 0.5, 0.3333, 0.1306], ["C", 0.6667, 0.6667, 0.1306], ["C", 0.8333, 0.0, 0.1306], ["C", 0.6667, 0.1667, 0.1306], ["C", 0.8333, 0.5, 0.1306], ["C", 0.0, 0.8333, 0.1306], ["C", 0.0, 0.3333, 0.1306], ["Si", 0.1667, 0.6667, 0.1741], ["Si", 0.3333, 0.0, 0.1741], ["Si", 0.1667, 0.1667, 0.1741], ["Si", 0.3333, 0.5, 0.1741], ["Si", 0.5, 0.8333, 0.1741], ["Si", 0.5, 0.3333, 0.1741], ["Si", 0.6667, 0.6667, 0.1741], ["Si", 0.8333, 0.0, 0.1741], ["Si", 0.6667, 0.1667, 0.1741], ["Si", 0.8333, 0.5, 0.1741], ["Si", 0.0, 0.8333, 0.1741], ["Si", 0.0, 0.3333, 0.1741], ["C", 1.0, 0.5, 0.1884], ["C", 0.1667, 0.8333, 0.1884], ["C", 0.0, 0.0, 0.1884], ["C", 0.1667, 0.3333, 0.1884], ["C", 0.3333, 0.6667, 0.1884], ["C", 0.3333, 0.1667, 0.1884], ["C", 0.5, 0.5, 0.1884], ["C", 0.6667, 0.8333, 0.1884], ["C", 0.5, 1.0, 0.1884], ["C", 0.6667, 0.3333, 0.1884], ["C", 0.8333, 0.6667, 0.1884], ["C", 0.8333, 0.1667, 0.1884], ["Si", 1.0, 0.5, 0.2321], ["Si", 0.1667, 0.8333, 0.2321], ["Si", 0.0, 0.0, 0.2321], ["Si", 0.1667, 0.3333, 0.2321], ["Si", 0.3333, 0.6667, 0.2321], ["Si", 0.3333, 0.1667, 0.2321], ["Si", 0.5, 0.5, 0.2321], ["Si", 0.6667, 0.8333, 0.2321], ["Si", 0.5, 1.0, 0.2321], ["Si", 0.6667, 0.3333, 0.2321], ["Si", 0.8333, 0.6667, 0.2321], ["Si", 0.8333, 0.1667, 0.2321], ["C", 0.1667, 0.6667, 0.2466], ["C", 0.3333, 0.0, 0.2466], ["C", 0.1667, 0.1667, 0.2466], ["C", 0.3333, 0.5, 0.2466], ["C", 0.5, 0.8333, 0.2466], ["C", 0.5, 0.3333, 0.2466], ["C", 0.6667, 0.6667, 0.2466], ["C", 0.8333, 0.0, 0.2466], ["C", 0.6667, 0.1667, 0.2466], ["C", 0.8333, 0.5, 0.2466], ["C", 0.0, 0.8333, 0.2466], ["C", 0.0, 0.3333, 0.2466], ["H", 0.1667, 0.6667, 0.2713], ["H", 0.3333, 0.0, 0.2713], ["H", 0.1667, 0.1667, 0.2713], ["H", 0.3333, 0.5, 0.2713], ["H", 0.5, 0.8333, 0.2713], ["H", 0.5, 0.3333, 0.2713], ["H", 0.6667, 0.6667, 0.2713], ["H", 0.8333, 0.0, 0.2713], ["H", 0.6667, 0.1667, 0.2713], ["H", 0.8333, 0.5, 0.2713], ["H", 0.0, 0.8333, 0.2713], ["H", 0.0, 0.3333, 0.2713], ["Zr", 0.3569, 0.6181, 0.765], ["O", 0.4627, 0.1091, 0.7895], ["Zr", 0.8791, 0.5258, 0.869], ["O", 0.7887, 0.423, 0.9099], ["O", 0.8912, 0.4464, 0.7745], ["O", 0.9378, 0.7039, 0.8967], ["Ti", 0.978, 0.0601, 0.8657], ["O", 0.3399, 0.6683, 0.9637], ["O", 0.6786, 0.3293, 0.6704], ["O", 0.4096, 0.3038, 0.9106], ["Zr", 0.8594, 0.0247, 0.6967], ["Zr", 0.6861, 0.9477, 0.8065], ["O", 0.3845, 0.4843, 0.7931], ["O", 0.8175, 0.1616, 0.9622], ["Ti", 0.4707, 0.4635, 0.8265], ["Ti", 0.8637, 0.4299, 0.6982], ["O", 0.8342, 0.656, 0.6685], ["O", 0.3121, 0.558, 0.9001], ["O", 0.1519, 0.8697, 0.7283], ["Zr", 0.309, 0.1727, 0.8731], ["O", 0.5139, 0.7962, 0.7866], ["Zr", 0.2933, 0.0218, 0.7613], ["O", 0.1813, 0.0232, 0.9122], ["Ti", 0.0037, 0.1085, 0.762], ["O", 0.9795, 0.4733, 0.9623], ["O", 0.4839, 0.0038, 0.6708], ["Ti", 0.0748, 0.6518, 0.768], ["O", 0.113, 0.0265, 0.8463], ["O", 0.3706, 0.2039, 0.7297], ["O", 0.435, 0.9988, 0.7284], ["Zr", 0.155, 0.4045, 0.877], ["O", 0.1544, 0.5652, 0.7911], ["O", 0.1738, 0.3107, 0.9614], ["O", 0.8088, 0.08, 0.7379], ["O", 0.6937, 0.1362, 0.9092], ["O", 0.6252, 0.4254, 0.7921], ["O", 0.8921, 0.6934, 0.7755], ["O", 0.3305, 0.1672, 0.9642], ["O", 0.9818, 0.2213, 0.8441], ["O", 0.6549, 0.8448, 0.9618], ["Zr", 0.2744, 0.304, 0.7037], ["O", 0.6753, 0.5014, 0.873], ["O", 0.3364, 0.6835, 0.6693], ["O", 0.4928, 0.5035, 0.6712], ["O", 0.3508, 0.187, 0.6708], ["O", 0.8308, 0.1565, 0.6685], ["Zr", 0.4612, 0.6587, 0.9309], ["O", 0.992, 0.3539, 0.9075], ["O", 0.1573, 0.831, 0.7897], ["O", 0.4136, 0.0551, 0.8765], ["O", 0.0708, 0.1424, 0.7207], ["O", 0.6422, 0.558, 0.7344], ["O", 0.993, 0.4986, 0.6673], ["Ti", 0.7546, 0.524, 0.7594], ["Zr", 0.7507, 0.7248, 0.8701], ["O", 0.0117, 0.2701, 0.776], ["O", 0.5034, 0.5098, 0.9604], ["O", 0.898, 0.6992, 0.8389], ["Ti", 0.5979, 0.2616, 0.812], ["O", 0.6321, 0.6492, 0.9109], ["O", 0.5267, 0.8639, 0.91], ["Ti", 0.8629, 0.3351, 0.9347], ["O", 0.3565, 0.4838, 0.7277], ["Ti", 0.6482, 0.0005, 0.9418], ["Zr", 0.0099, 0.8394, 0.9321], ["O", 0.8216, 0.8314, 0.716], ["O", 0.9977, 0.9799, 0.6692], ["O", 0.58, 0.6479, 0.8393], ["O", 0.7448, 0.165, 0.793], ["O", 0.3113, 0.3717, 0.8524], ["Zr", 0.9609, 0.3625, 0.8147], ["O", 0.6656, 0.3441, 0.9608], ["O", 0.7814, 0.355, 0.8352], ["O", 0.8637, 0.9454, 0.7827], ["O", 0.6158, 0.9918, 0.8454], ["O", 0.8385, 0.6831, 0.9604], ["O", 0.8296, 0.91, 0.8378], ["O", 0.026, 0.0155, 0.961], ["Zr", 0.6164, 0.4531, 0.9238], ["O", 0.5115, 0.005, 0.9637], ["O", 0.1473, 0.8244, 0.9614], ["O", 0.9154, 0.592, 0.7229], ["Ti", 0.2079, 0.1798, 0.9382], ["O", 0.1689, 0.326, 0.6687], ["O", 0.4832, 0.7602, 0.7239], ["Zr", 0.326, 0.8089, 0.703], ["Ti", 0.5509, 0.0115, 0.882], ["O", 0.1281, 0.2058, 0.8932], ["O", 0.2141, 0.6699, 0.7388], ["Zr", 0.5828, 0.6646, 0.7047], ["O", 0.0567, 0.5014, 0.8514], ["O", 0.8802, 0.9234, 0.8957], ["O", 0.9516, 0.3562, 0.7204], ["O", 0.1622, 0.8213, 0.6701], ["O", 0.1391, 0.0684, 0.779], ["O", 0.6926, 0.2986, 0.73], ["Ti", 0.8222, 0.2517, 0.7518], ["Zr", 0.9814, 0.7968, 0.6996], ["O", 0.4723, 0.274, 0.8381], ["Zr", 0.9829, 0.866, 0.8085], ["Zr", 0.5063, 0.1739, 0.7011], ["O", 0.6758, 0.8407, 0.6702]]}, "definitions": "The barrier for holes is the channel's valence edge less the insulator's, and that for electrons is the insulator's conduction edge less the channel's. By our own rule, the glass's valence edge passes over one filled level for every 20 anions, which in oxides usually puts it 0.2 to 0.7 eV under the highest, and with nitrogen can put it further. Its conduction edge passes over up to as many empty levels that are spread over fewer than ten atoms.", "run_times": ["r²SCAN and HSE06 on the channel's crystal (8 atoms): 8 s on 16 vCPUs (Intel Xeon).", "melt, quench and vibrations of the glass with PET-MAD, 6 runs (105 atoms): 2,204 to 2,506 s each on 4 vCPUs (AMD EPYC).", "r²SCAN relaxation of the glass in the DFT code, 6 runs (105 atoms): 229 to 558 s each on 16 vCPUs (AMD EPYC).", "levels of the glass in the DFT code, once with HSE06 and twice with dielectric-dependent PBE0, 6 runs (105 atoms): 241 to 384 s each on 16 vCPUs (AMD EPYC).", "melt and quench of the insulator on the channel with PET-MAD, 10 runs (270 atoms): 1,006 to 1,803 s each on 16 vCPUs (AMD EPYC, Intel Xeon).", "r²SCAN relaxation of the stack in the DFT code, 10 runs (366 atoms): 230 to 460 s each on 16 vCPUs (AMD EPYC, Intel Xeon)."]}